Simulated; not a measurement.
{"formula": "C12H8MnN4S2", "space_group": "C2/c", "property": "magnetic ordering temperature, exchange couplings and magnons", "method": {"name": "r²SCAN+rVV10 fit to collinear orders' energies, with a classical Monte Carlo", "program": "The DFT code and UppASD 6.0.2", "known_error": "On insulators in our tests, it came within a quarter of the measured ordering temperature for 8 of 17, and was mostly too high."}, "notes": ["The couplings are from the energies of collinear orders, with the relaxed crystal held. 13 runs were made, in cells of up to 108 atoms. The k-meshes have 9 to 18 points.", "The Curie–Weiss temperature is much rougher than an ordering temperature, and can have the wrong sign where couplings compete.", "A coupling's neighbours are the number of such pairs that an atom of its first site has, on average.", "With the same couplings, quantum spins S would have mean-field and Curie–Weiss temperatures (S + 1)/S times as large as these classical ones.", "For Cr, Mn, Fe and Ni, r²SCAN's couplings are about 1.2 to 2.2 times too strong (judging by Alaei et al., arXiv:2504.15764). Classical spins order too low, which partly hides that in the temperature.", "The remaining notes are on the crystal's structure and ground state.", "Without a U, the gap in r²SCAN+rVV10 of a compound with moments on an open d shell can be several times too narrow.", "r²SCAN+rVV10 can choose the wrong magnetic order, or give one to a crystal that really has none."], "caution": "Some of these results are doubtful; see the notes after them.", "values": {"neel_temperature_K": null, "mean_field_temperature_K": 83, "curie_weiss_temperature_K": -83, "model_keeps_the_order": true, "magnon_bandwidth_meV": 8.6, "fastest_magnon_speed_km_per_s": 6.9, "mean_spins_with_what_they_induce_μB": {"Mn": 5.0}, "chief_couplings": [{"pair": "Mn–Mn", "distance_Å": 5.99, "neighbours": 2, "spins": "opposed", "J_meV": -10.8}]}, "structure": {"cell": {"a": 7.519, "b": 15.917, "c": 10.505, "beta": 91.04}, "sites": [["Mn", "4e", 0, 0.0904, 0.25], ["C", "8f", 0.0844, 0.2316, 0.889], ["C", "8f", 0.0877, 0.2792, 0.2198], ["C", "8f", 0.1592, 0.1531, 0.8697], ["C", "8f", 0.1749, 0.3527, 0.1849], ["C", "8f", 0.1801, 0.3019, 0.8536], ["C", "8f", 0.2001, 0.0302, 0.551], ["N", "8f", 0.1492, 0.0143, 0.1321], ["N", "8f", 0.1602, 0.2031, 0.1995], ["H", "8f", 0.0454, 0.2384, 0.569], ["H", "8f", 0.0895, 0.0966, 0.8963], ["H", "8f", 0.1155, 0.4138, 0.1993], ["H", "8f", 0.1289, 0.3648, 0.868], ["S", "8f", 0.2345, 0.4072, 0.5607]], "relaxed_in": "r²SCAN+rVV10", "starting_structure": "a measured one from the Crystallography Open Database"}, "ground_state": {"method": "r²SCAN+rVV10", "program": "dft", "energy_above_hull_meV_per_atom": 216, "magnetic_order": "antiferromagnetic"}, "notes_on_the_results": {"notes": ["They are fitted to E = −Σ J e·e over pairs of unit vectors, so a positive J favours parallel spins. There are 5 couplings, out to 8.8 Å, which take in those of longer bonds. Of the couplings, 4 are too small to tell from none, and taken as none. The fit misses the energies by 0.05 meV per spin, where those energies span 22 meV per spin.", "All of one atom's couplings add up to: Mn +21.5 meV. In such a sum each counts as positive where it favours this order. In the model, parallel spins lie 22 meV per spin above this order, with the structure held.", "In the model this order is stable against every small turn, so no spiral, canting or other order lies lower.", "In a classical Monte Carlo (UppASD) it orders at 2.7 K, against 83 K in mean field. Its couplings of over a twentieth of the strongest join the spins only into chains. The Monte Carlo's figure then rests on what little holds the order together, and on the shape of the sample that was simulated, so it isn't given as a value. Whether and where the real crystal orders would also depend on quantum fluctuations and on the anisotropy, which is left out.", "The magnons are from linear spin-wave theory without anisotropy. The long waves' speed in the slowest direction couldn't be settled."]}, "run_times": {"this_property": ["r²SCAN+rVV10 single point, 13 runs (spin-polarised): from 12 s (54 atoms, 18 k-points) to 40 s (108 atoms, 12 k-points) on 16 vCPUs (AMD EPYC), summing to 5.8 min.", "UppASD, classical Heisenberg Monte Carlo temperature scan with the model's ground state and spin waves (2 spins and 2 couplings per cell, supercells of some thousands of spins): 26 s on 16 vCPUs (AMD EPYC).", "Together these used 1.7 vCPU-hours."]}}